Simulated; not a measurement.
{"formula": "Be3Mn4Ge3O12Se", "space_group": "P-43n", "property": "orbital make-up of the electronic states", "method": {"name": "r²SCAN+U (U = 1.7 eV on Mn), with Löwdin's projections of the states", "program": "our DFT code", "known_error": "In our tests on eleven compounds of Cr to Ni, VASP's U, which acts on other orbitals than our DFT code's, gave the d states 1 to 9 points more of the valence edge, in one made the lowest empty state another band's, and moved the d states' centre up by up to 0.4 eV and the anion's p down by up to 0.6 in the five where those were compared, while another choice of orbitals often changes a share by 10 to 60% of itself."}, "notes": ["Our DFT code projects the states on free atoms' orbitals, made orthogonal by Löwdin's method, and our own script averages over energy, so counts and shares are approximate.", "A shell's centre is the mean energy of the middle 80% of its filled states, over all its element's atoms, and its marks are the means around their 10% and 90% points. Its count includes its share of the bonds, so a formally empty shell has one too.", "What a shell has below the lowest energy that is counted, as in the 2s bands of N, O and F, is left out, so its count can be short.", "Energies are from the valence-band top, and states are counted down to −12 eV, or −17 for Ge 4s. A shell may have gaps between its marks, so its centre is a mean and needn't be a level. Weight in a distant band can pull a mark far out, and the centre too.", "The U lowers the filled states of the shell that it acts on and raises the empty ones, so these figures depend on its size.", "The shares of the highest filled and the lowest empty state are means over any states that are degenerate with them. Those within 0.3 eV can differ, since a flatter band nearby can outweigh that state.", "These states are calculated without spin–orbit coupling, which would split Se 4p.", "The remaining notes are on the crystal's structure and ground state.", "In our tests on oxides, the gap in r²SCAN with a U missed measured ones by 0.5 eV on average, and was about as often too wide as too narrow.", "r²SCAN+U can choose the wrong magnetic order, or give one to a crystal that really has none."], "caution": "Some of these results are doubtful; see the notes after them.", "values": {"filled_shells": {"Mn 3d": {"electrons_per_atom": 5.2, "centre_eV": -2.2, "lower_mark_eV": -4.3, "upper_mark_eV": -0.5}, "Ge 4s": {"electrons_per_atom": 0.5, "centre_eV": -8.11, "lower_mark_eV": -8.2, "upper_mark_eV": -6.5}, "Ge 4p": {"electrons_per_atom": 1.0, "centre_eV": -5.06, "lower_mark_eV": -6.1, "upper_mark_eV": -2.7}, "O 2p": {"electrons_per_atom": 5.1, "centre_eV": -3.53, "lower_mark_eV": -6.4, "upper_mark_eV": -1.4}, "Se 4p": {"electrons_per_atom": 5.1, "centre_eV": -1.49, "lower_mark_eV": -3.2, "upper_mark_eV": -0.1}}, "shares_within_0.3_eV_of_the_valence_band_top_percent": {"Mn 3d": 37, "Se 4p": 35, "O 2p": 22, "the rest": 5}, "shares_within_0.3_eV_of_the_conduction_band_bottom_percent": {"Ge 4s": 11, "O 2p": 7, "Se 4p": 1, "Mn 3d": 1, "Ge 4p": 1, "the rest": 80}, "shares_of_the_highest_filled_state_percent": {"Se 4p": 38, "Mn 3d": 34, "O 2p": 23, "the rest": 4}, "shares_of_the_lowest_empty_state_percent": {"Ge 4s": 11, "O 2p": 5, "the rest": 84}}, "structure": {"cell": {"a": 8.516}, "sites": [["Be", "6c", 0.25, 0.5, 0], ["Mn", "8e", 0.1738, 0.1738, 0.1738], ["Ge", "6d", 0.25, 0, 0.5], ["O", "24i", 0.0882, 0.3533, 0.6361], ["Se", "2a", 0, 0, 0]], "relaxed_in": "r²SCAN+U (U = 1.7 eV on Mn)", "starting_structure": "a calculated one from the Materials Project"}, "ground_state": {"method": "r²SCAN+U", "program": "our DFT code", "energy_above_hull_meV_per_atom": 0, "magnetic_order": "antiferromagnetic"}, "notes_on_the_results": {"notes": ["The rest of the states lies in shells that aren't named, such as most elements' outer s, or in no orbital, as between the atoms. At the conduction-band bottom it is so large that the named shells are a poor description. Most metals' empty p shells aren't projected on, so their neighbours' counts and shares take in part of that weight."]}, "run_times": {"this_property": ["Our DFT code, r²SCAN+U single point with density of states (46 atoms, 3×3×3 k-mesh, 7×7×7 k-mesh for the density of states, spin-polarised): 5.7 min on 16 vCPUs (AMD EPYC)."]}}